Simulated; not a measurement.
{"series": "A monolayer of NbOI₂", "what_changes": "the strain along y (with x held)", "about": "These values are gathered from the members' own records, and the series may have further members that aren't given here. A pair of members is compared in the methods that have both. The methods disagree on it if two put it in opposite orders, each by more than any stated margin, and it's otherwise too close to tell if one is within that margin. Signs are counted likewise. A percentage is null where the mean size is within the margin. Agreement between methods doesn't show that they're right.", "quantities": [{"quantity": "the size of the polarisation along x, in pC/m", "methods_and_checks": ["Plane-wave PAW DFT in VASP, for free-standing layers with static nuclei, each in its method's own structure. Any values in HSE06 or the RPA are instead single points on the r²SCAN+rVV10 structures. Each layer's type of structure is assumed, and it may never have been made in that form. The layer has metal–oxygen chains along x, which halogens bridge along y, in a rectangular cell of 8 atoms. Its polar shift is the metals' along x, from midway between their oxygens. The pairing is the difference between the long and short metal–metal distances along y. The barrier is the top of the path over the polar form, with that form's lattice held. Polarisations, energies and gaps weren't checked against measurements. r²SCAN+rVV10's polar displacements are 21% off those measured in bulk crystals."], "members": [{"member": "−2% strain", "r²SCAN+rVV10": 116.0, "r²SCAN": 139.0, "PBEsol": 52.0, "HSE06": 113.0, "LDA": 0.0}, {"member": "0% strain", "r²SCAN+rVV10": 113.0, "r²SCAN": 135.0, "PBEsol": 45.0, "HSE06": 111.0, "LDA": 0.0}, {"member": "+2% strain", "r²SCAN+rVV10": 110.0, "r²SCAN": 131.0, "PBEsol": 36.0, "HSE06": 107.0, "LDA": 0.0}, {"member": "+4% strain", "r²SCAN+rVV10": 106.0, "r²SCAN": 127.0, "HSE06": 103.0, "PBEsol": 0.0, "LDA": 0.0}], "agreement": {"margin": 2.0, "all methods": {"on_each_member's_sign": {"agree": 0, "disagree": 0, "too_close_to_tell": 4}, "on_each_pair's_order": {"agree": 0, "disagree": 0, "too_close_to_tell": 6}}, "r²SCAN against r²SCAN+rVV10": {"on_each_member's_sign": {"agree": 4, "disagree": 0}, "on_each_pair's_order": {"agree": 6, "disagree": 0}, "mean_difference": 21.8, "mean_absolute_difference_as_percent_of_the_mean_size": 19.6, "mean_absolute_difference_in_changes_between_members_as_percent_of_their_mean_size": 21.2}, "PBEsol against r²SCAN+rVV10": {"on_each_member's_sign": {"agree": 3, "disagree": 0, "too_close_to_tell": 1}, "on_each_pair's_order": {"agree": 6, "disagree": 0}, "mean_difference": -78.0, "mean_absolute_difference_as_percent_of_the_mean_size": 70.1, "mean_absolute_difference_in_changes_between_members_as_percent_of_their_mean_size": 400.0}, "HSE06 against r²SCAN+rVV10": {"on_each_member's_sign": {"agree": 4, "disagree": 0}, "on_each_pair's_order": {"agree": 5, "disagree": 0, "too_close_to_tell": 1}, "mean_difference": -2.75, "mean_absolute_difference_as_percent_of_the_mean_size": 2.5, "mean_absolute_difference_in_changes_between_members_as_percent_of_their_mean_size": 9.1}, "LDA against r²SCAN+rVV10": {"on_each_member's_sign": {"agree": 0, "disagree": 0, "too_close_to_tell": 4}, "on_each_pair's_order": {"agree": 0, "disagree": 0, "too_close_to_tell": 6}, "mean_difference": -111.0, "mean_absolute_difference_as_percent_of_the_mean_size": 100.0, "mean_absolute_difference_in_changes_between_members_as_percent_of_their_mean_size": 100.0}}}, {"quantity": "the barrier to uniform reversal with the lattice held, in meV per cell", "methods_and_checks": ["Plane-wave PAW DFT in VASP, for free-standing layers with static nuclei, each in its method's own structure. Any values in HSE06 or the RPA are instead single points on the r²SCAN+rVV10 structures. Each layer's type of structure is assumed, and it may never have been made in that form. The layer has metal–oxygen chains along x, which halogens bridge along y, in a rectangular cell of 8 atoms. Its polar shift is the metals' along x, from midway between their oxygens. The pairing is the difference between the long and short metal–metal distances along y. The barrier is the top of the path over the polar form, with that form's lattice held. Polarisations, energies and gaps weren't checked against measurements. r²SCAN+rVV10's polar displacements are 21% off those measured in bulk crystals."], "members": [{"member": "−2% strain", "r²SCAN+rVV10": 11.86, "r²SCAN": 24.78, "PBEsol": 0.43, "HSE06": 30.35}, {"member": "0% strain", "r²SCAN+rVV10": 11.22, "r²SCAN": 23.82, "PBEsol": 0.33, "HSE06": 30.29}, {"member": "+2% strain", "r²SCAN+rVV10": 10.51, "r²SCAN": 22.84, "PBEsol": 0.17, "HSE06": 28.96}, {"member": "+4% strain", "r²SCAN+rVV10": 9.79, "r²SCAN": 21.77, "HSE06": 27.37}], "agreement": {"margin": 0.5, "all methods": {"on_each_member's_sign": {"agree": 1, "disagree": 0, "too_close_to_tell": 3}, "on_each_pair's_order": {"agree": 3, "disagree": 0, "too_close_to_tell": 3}}, "r²SCAN against r²SCAN+rVV10": {"on_each_member's_sign": {"agree": 4, "disagree": 0}, "on_each_pair's_order": {"agree": 6, "disagree": 0}, "mean_difference": 12.5, "mean_absolute_difference_as_percent_of_the_mean_size": 114.9, "mean_absolute_difference_in_changes_between_members_as_percent_of_their_mean_size": 44.7}, "HSE06 against r²SCAN+rVV10": {"on_each_member's_sign": {"agree": 4, "disagree": 0}, "on_each_pair's_order": {"agree": 5, "disagree": 0, "too_close_to_tell": 1}, "mean_difference": 18.4, "mean_absolute_difference_as_percent_of_the_mean_size": 169.6, "mean_absolute_difference_in_changes_between_members_as_percent_of_their_mean_size": 65.2}, "PBEsol against r²SCAN+rVV10": {"on_each_member's_sign": {"agree": 0, "disagree": 0, "too_close_to_tell": 3}, "on_each_pair's_order": {"agree": 0, "disagree": 0, "too_close_to_tell": 3}, "mean_difference": -10.9, "mean_absolute_difference_as_percent_of_the_mean_size": 97.2, "mean_absolute_difference_in_changes_between_members_as_percent_of_their_mean_size": 80.7}}}, {"quantity": "the energy with no polar shift over the polar form's, on that form's lattice, in meV per cell", "methods_and_checks": ["Plane-wave PAW DFT in VASP, for free-standing layers with static nuclei, each in its method's own structure. Any values in HSE06 or the RPA are instead single points on the r²SCAN+rVV10 structures. Each layer's type of structure is assumed, and it may never have been made in that form. The layer has metal–oxygen chains along x, which halogens bridge along y, in a rectangular cell of 8 atoms. Its polar shift is the metals' along x, from midway between their oxygens. The pairing is the difference between the long and short metal–metal distances along y. The barrier is the top of the path over the polar form, with that form's lattice held. Polarisations, energies and gaps weren't checked against measurements. r²SCAN+rVV10's polar displacements are 21% off those measured in bulk crystals."], "members": [{"member": "−2% strain", "r²SCAN+rVV10": 22.11, "r²SCAN": 47.44, "PBEsol": 0.62, "LDA": 0.0, "HSE06": 58.5}, {"member": "0% strain", "r²SCAN+rVV10": 20.9, "r²SCAN": 45.67, "PBEsol": 0.37, "LDA": 0.0, "HSE06": 57.17}, {"member": "+2% strain", "r²SCAN+rVV10": 19.52, "r²SCAN": 43.66, "PBEsol": 0.16, "LDA": 0.0, "HSE06": 54.87}, {"member": "+4% strain", "r²SCAN+rVV10": 18.03, "r²SCAN": 41.5, "PBEsol": 0.03, "LDA": 0.0, "HSE06": 52.11}], "agreement": {"margin": 0.5, "all methods": {"on_each_member's_sign": {"agree": 0, "disagree": 0, "too_close_to_tell": 4}, "on_each_pair's_order": {"agree": 0, "disagree": 0, "too_close_to_tell": 6}}, "r²SCAN against r²SCAN+rVV10": {"on_each_member's_sign": {"agree": 4, "disagree": 0}, "on_each_pair's_order": {"agree": 6, "disagree": 0}, "mean_difference": 24.4, "mean_absolute_difference_as_percent_of_the_mean_size": 121.3, "mean_absolute_difference_in_changes_between_members_as_percent_of_their_mean_size": 45.6}, "PBEsol against r²SCAN+rVV10": {"on_each_member's_sign": {"agree": 1, "disagree": 0, "too_close_to_tell": 3}, "on_each_pair's_order": {"agree": 1, "disagree": 0, "too_close_to_tell": 5}, "mean_difference": -19.8, "mean_absolute_difference_as_percent_of_the_mean_size": 98.5, "mean_absolute_difference_in_changes_between_members_as_percent_of_their_mean_size": 85.5}, "LDA against r²SCAN+rVV10": {"on_each_member's_sign": {"agree": 0, "disagree": 0, "too_close_to_tell": 4}, "on_each_pair's_order": {"agree": 0, "disagree": 0, "too_close_to_tell": 6}, "mean_difference": -20.1, "mean_absolute_difference_as_percent_of_the_mean_size": 100.0, "mean_absolute_difference_in_changes_between_members_as_percent_of_their_mean_size": 100.0}, "HSE06 against r²SCAN+rVV10": {"on_each_member's_sign": {"agree": 4, "disagree": 0}, "on_each_pair's_order": {"agree": 6, "disagree": 0}, "mean_difference": 35.5, "mean_absolute_difference_as_percent_of_the_mean_size": 176.4, "mean_absolute_difference_in_changes_between_members_as_percent_of_their_mean_size": 57.6}}}, {"quantity": "the polar shift along x, in Å", "methods_and_checks": ["Plane-wave PAW DFT in VASP, for free-standing layers with static nuclei, each in its method's own structure. Any values in HSE06 or the RPA are instead single points on the r²SCAN+rVV10 structures. Each layer's type of structure is assumed, and it may never have been made in that form. The layer has metal–oxygen chains along x, which halogens bridge along y, in a rectangular cell of 8 atoms. Its polar shift is the metals' along x, from midway between their oxygens. The pairing is the difference between the long and short metal–metal distances along y. The barrier is the top of the path over the polar form, with that form's lattice held. Polarisations, energies and gaps weren't checked against measurements. r²SCAN+rVV10's polar displacements are 21% off those measured in bulk crystals."], "members": [{"member": "−2% strain", "r²SCAN+rVV10": 0.108, "r²SCAN": 0.134, "PBEsol": 0.044, "LDA": 0.0}, {"member": "0% strain", "r²SCAN+rVV10": 0.108, "r²SCAN": 0.133, "PBEsol": 0.038, "LDA": 0.0}, {"member": "+2% strain", "r²SCAN+rVV10": 0.106, "r²SCAN": 0.132, "PBEsol": 0.032, "LDA": 0.0}, {"member": "+4% strain", "r²SCAN+rVV10": 0.104, "r²SCAN": 0.131, "PBEsol": 0.024, "LDA": 0.0}], "agreement": {"margin": 0.01, "all methods": {"on_each_member's_sign": {"agree": 0, "disagree": 0, "too_close_to_tell": 4}, "on_each_pair's_order": {"agree": 0, "disagree": 0, "too_close_to_tell": 6}}, "r²SCAN against r²SCAN+rVV10": {"on_each_member's_sign": {"agree": 4, "disagree": 0}, "on_each_pair's_order": {"agree": 0, "disagree": 0, "too_close_to_tell": 6}, "mean_difference": 0.026, "mean_absolute_difference_as_percent_of_the_mean_size": 24.4, "mean_absolute_difference_in_changes_between_members_as_percent_of_their_mean_size": null}, "PBEsol against r²SCAN+rVV10": {"on_each_member's_sign": {"agree": 4, "disagree": 0}, "on_each_pair's_order": {"agree": 0, "disagree": 0, "too_close_to_tell": 6}, "mean_difference": -0.072, "mean_absolute_difference_as_percent_of_the_mean_size": 67.6, "mean_absolute_difference_in_changes_between_members_as_percent_of_their_mean_size": null}, "LDA against r²SCAN+rVV10": {"on_each_member's_sign": {"agree": 0, "disagree": 0, "too_close_to_tell": 4}, "on_each_pair's_order": {"agree": 0, "disagree": 0, "too_close_to_tell": 6}, "mean_difference": -0.106, "mean_absolute_difference_as_percent_of_the_mean_size": 100.0, "mean_absolute_difference_in_changes_between_members_as_percent_of_their_mean_size": null}}}, {"quantity": "the gap, in eV", "methods_and_checks": ["Plane-wave PAW DFT in VASP, for free-standing layers with static nuclei, each in its method's own structure. Any values in HSE06 or the RPA are instead single points on the r²SCAN+rVV10 structures. Each layer's type of structure is assumed, and it may never have been made in that form. The layer has metal–oxygen chains along x, which halogens bridge along y, in a rectangular cell of 8 atoms. Its polar shift is the metals' along x, from midway between their oxygens. The pairing is the difference between the long and short metal–metal distances along y. The barrier is the top of the path over the polar form, with that form's lattice held. Polarisations, energies and gaps weren't checked against measurements. r²SCAN+rVV10's polar displacements are 21% off those measured in bulk crystals."], "members": [{"member": "−2% strain", "r²SCAN+rVV10": 1.169, "r²SCAN": 1.208, "PBEsol": 0.733, "PBEsol with spin–orbit coupling": 0.654, "LDA": 0.671, "HSE06": 1.767}, {"member": "0% strain", "r²SCAN+rVV10": 1.127, "r²SCAN": 1.176, "PBEsol": 0.66, "PBEsol with spin–orbit coupling": 0.615, "LDA": 0.603, "HSE06": 1.771}, {"member": "+2% strain", "r²SCAN+rVV10": 1.057, "r²SCAN": 1.109, "PBEsol": 0.592, "PBEsol with spin–orbit coupling": 0.576, "LDA": 0.542, "HSE06": 1.746}, {"member": "+4% strain", "r²SCAN+rVV10": 0.987, "r²SCAN": 1.04, "PBEsol": 0.529, "PBEsol with spin–orbit coupling": 0.522, "LDA": 0.484, "HSE06": 1.668}], "agreement": {"margin": 0.02, "all methods": {"on_each_member's_sign": {"agree": 4, "disagree": 0}, "on_each_pair's_order": {"agree": 5, "disagree": 0, "too_close_to_tell": 1}}, "r²SCAN against r²SCAN+rVV10": {"on_each_member's_sign": {"agree": 4, "disagree": 0}, "on_each_pair's_order": {"agree": 6, "disagree": 0}, "mean_difference": 0.0482, "mean_absolute_difference_as_percent_of_the_mean_size": 4.4, "mean_absolute_difference_in_changes_between_members_as_percent_of_their_mean_size": 7.3}, "PBEsol against r²SCAN+rVV10": {"on_each_member's_sign": {"agree": 4, "disagree": 0}, "on_each_pair's_order": {"agree": 6, "disagree": 0}, "mean_difference": -0.457, "mean_absolute_difference_as_percent_of_the_mean_size": 42.1, "mean_absolute_difference_in_changes_between_members_as_percent_of_their_mean_size": 16.2}, "PBEsol with spin–orbit coupling against r²SCAN+rVV10": {"on_each_member's_sign": {"agree": 4, "disagree": 0}, "on_each_pair's_order": {"agree": 6, "disagree": 0}, "mean_difference": -0.493, "mean_absolute_difference_as_percent_of_the_mean_size": 45.5, "mean_absolute_difference_in_changes_between_members_as_percent_of_their_mean_size": 29.4}, "LDA against r²SCAN+rVV10": {"on_each_member's_sign": {"agree": 4, "disagree": 0}, "on_each_pair's_order": {"agree": 6, "disagree": 0}, "mean_difference": -0.51, "mean_absolute_difference_as_percent_of_the_mean_size": 47.0, "mean_absolute_difference_in_changes_between_members_as_percent_of_their_mean_size": 14.6}, "HSE06 against r²SCAN+rVV10": {"on_each_member's_sign": {"agree": 4, "disagree": 0}, "on_each_pair's_order": {"agree": 5, "disagree": 0, "too_close_to_tell": 1}, "mean_difference": 0.653, "mean_absolute_difference_as_percent_of_the_mean_size": 60.2, "mean_absolute_difference_in_changes_between_members_as_percent_of_their_mean_size": 50.3}}}]}